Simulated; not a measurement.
{"material": "amorphous Al₀.₈La₀.₂O₁.₅ on GaN", "family": "amorphous insulators on GaN and silicon carbide", "design": {"channel": "GaN", "host": "Al", "guest": "La", "share": 0.2, "nitrogen": 0}, "what": "one cell of amorphous Al₀.₈La₀.₂O₁.₅", "formula": "Al37La9O69", "method": "Quenched from the melt with the learned potential PET-MAD, which also gave the vibrations, and relaxed with its cell in r²SCAN (our DFT code). The gap with vibrations is from one snapshot, so its difference from the gap at rest is noisy. A gap is at Γ. It passes over one filled level for every 20 anions, and up to as many empty ones that are spread over fewer than ten atoms. Our DFT code is version 0.2.0, and VASP is version 6.6.1, in our patched build r10. PET-MAD gives forces in two ways, as the gradient of its energy and by a quicker direct prediction, which needn't agree with it. This cell was quenched with the gradient, and the glasses in the method's own check against measurements with the direct forces. The optical permittivity is from r²SCAN in VASP.", "check_against_measurements": {"summary": "Barriers for holes were compared with 18 photoemission values from three groups, mostly of simple oxides on GaN. A change of insulator within one group's values was 0.63 eV off, against 1.03 eV for predicting no change, but among the metal oxides alone it was hardly better than predicting no change. Barriers for electrons failed the same check (1.6 eV off, no better than no change), and oxynitrides, the interface's own dipole and the other properties are unchecked.", "properties": {"barrier for holes": {"bar": "missed, with an error in a change of 0.63 eV, where 0.5 was allowed and predicting no change gives 1.03", "least_change_taken_as_resolved": "0.65 eV"}}, "failed": {"barrier for electrons": "an error in a change of 1.63 eV, against a bar of 0.50 and 1.60 for predicting no change"}}, "known_limit": "Against 12 measured cases on GaN and SiC, ten of this method's conduction edges were within about 0.8 eV, as often high as low. MgO's was about 3 eV too low, and that of an oxide of Al and Ti 1.5 eV too high. So a change in the barrier for electrons between insulators was no better than predicting none.", "caveats": ["By our own rule, a cell is partly crystallised if its cations' strongest Bragg peak is over half a perfect crystal's. Glassy ones have 0.15 to 0.4 of it, and some lie between.", "The hybrid's gaps of these glasses can miss those of real films by about 2 eV either way. Silica's is 9.9 eV against a measured 8.9 (Afanas'ev and Stesmans, 2000), and MgO's barriers on GaN are 2.3 eV for holes and 0.1 for electrons, against a measured 1.2 and 2.8 (Supardan and colleagues, 2019)."], "quench_ps": 13.8, "partly_crystallised": false, "density_g_cm3": 3.707, "optical_permittivity_zz": 2.963, "gap_ev": {"r2scan": 4.19, "hse06": 5.253, "dielectric_dependent_pbe0": 6.831, "dielectric_dependent_pbe0_with_vibrations": 6.698}, "cations": {"Al": {"anions_around": 4.459, "median_bond_angstrom": 1.792}, "La": {"anions_around": 7.0, "median_bond_angstrom": 2.518}}, "largest_force_left_ev_angstrom": 0.042, "structure_from_learned_potential": {"lattice_angstrom": [[11.482, 0.0, 0.0], [0.0, 11.482, 0.0], [0.0, 0.0, 11.482]], "sites_fractional": [["O", 0.8477, 0.0511, 0.2415], ["O", 0.0574, 0.9301, 0.7151], ["O", 0.8772, 0.5971, 0.9119], ["O", 0.6907, 0.8773, 0.1952], ["Al", 0.0921, 0.0748, 0.7309], ["Al", 0.0797, 0.9999, 0.9455], ["Al", 0.7545, 0.3664, 0.4109], ["Al", 0.3286, 0.5953, 0.3033], ["O", 0.0234, 0.471, 0.1412], ["La", 0.6855, 0.5599, 0.9481], ["O", 0.2982, 0.1106, 0.4141], ["Al", 0.2819, 0.0333, 0.5432], ["La", 0.0361, 0.565, 0.5015], ["O", 0.5204, 0.8376, 0.79], ["Al", 0.4936, 0.332, 0.9903], ["Al", 0.7156, 0.031, 0.1667], ["Al", 0.3847, 0.5151, 0.8201], ["O", 0.3904, 0.3712, 0.8742], ["O", 0.7283, 0.1191, 0.0314], ["Al", 0.4445, 0.0876, 0.347], ["O", 0.9019, 0.3666, 0.3362], ["Al", 0.6523, 0.314, 0.7777], ["O", 0.671, 0.7155, 0.3972], ["Al", 0.8814, 0.4352, 0.1909], ["O", 0.1971, 0.1298, 0.6291], ["O", 0.2652, 0.8346, 0.1404], ["Al", 0.8002, 0.0865, 0.894], ["La", 0.5711, 0.633, 0.647], ["O", 0.2474, 0.5593, 0.1728], ["O", 0.7582, 0.2121, 0.3774], ["O", 0.6971, 0.4576, 0.7337], ["O", 0.718, 0.9554, 0.4465], ["O", 0.5368, 0.147, 0.4656], ["Al", 0.8809, 0.2054, 0.2798], ["O", 0.8821, 0.3358, 0.5861], ["O", 0.6687, 0.4485, 0.3062], ["O", 0.9751, 0.1402, 0.6613], ["O", 0.5291, 0.2551, 0.7044], ["O", 0.7603, 0.4427, 0.0875], ["Al", 0.3594, 0.3515, 0.3444], ["Al", 0.6168, 0.7677, 0.1156], ["Al", 0.5261, 0.2775, 0.5505], ["O", 0.3934, 0.348, 0.4976], ["La", 0.0575, 0.6342, 0.9863], ["O", 0.8613, 0.2721, 0.1442], ["O", 0.6736, 0.7689, 0.9738], ["O", 0.0943, 0.744, 0.5723], ["O", 0.375, 0.7378, 0.3154], ["Al", 0.4864, 0.1643, 0.1474], ["O", 0.5113, 0.5994, 0.8326], ["Al", 0.8893, 0.6595, 0.7737], ["Al", 0.3161, 0.482, 0.0489], ["La", 0.2, 0.1402, 0.2173], ["O", 0.1014, 0.9214, 0.2896], ["O", 0.4794, 0.8266, 0.1005], ["O", 0.3872, 0.0094, 0.6543], ["O", 0.1346, 0.8533, 0.9616], ["O", 0.0947, 0.0264, 0.0939], ["Al", 0.1276, 0.7961, 0.7129], ["Al", 0.3857, 0.8217, 0.4416], ["O", 0.7772, 0.2197, 0.8003], ["Al", 0.1057, 0.8378, 0.4406], ["O", 0.8796, 0.8359, 0.3224], ["Al", 0.8438, 0.2109, 0.6622], ["O", 0.9966, 0.9501, 0.4787], ["O", 0.2378, 0.3545, 0.0825], ["O", 0.8612, 0.5939, 0.257], ["O", 0.7874, 0.5209, 0.4736], ["Al", 0.5632, 0.4695, 0.1935], ["O", 0.4318, 0.4767, 0.2868], ["O", 0.2018, 0.3487, 0.318], ["O", 0.4429, 0.1844, 0.9991], ["Al", 0.7974, 0.4607, 0.6152], ["Al", 0.7294, 0.5885, 0.3405], ["O", 0.9021, 0.5629, 0.6602], ["O", 0.654, 0.3566, 0.533], ["Al", 0.6861, 0.1031, 0.4582], ["O", 0.4498, 0.7753, 0.5702], ["O", 0.5798, 0.3028, 0.1328], ["O", 0.1583, 0.4123, 0.5832], ["O", 0.736, 0.9715, 0.8177], ["Al", 0.4075, 0.8629, 0.6903], ["Al", 0.9538, 0.7177, 0.2619], ["La", 0.3387, 0.7883, 0.9555], ["Al", 0.3925, 0.8801, 0.2154], ["Al", 0.158, 0.4276, 0.1911], ["Al", 0.2989, 0.4632, 0.5545], ["O", 0.7553, 0.7429, 0.7428], ["O", 0.283, 0.5762, 0.9282], ["O", 0.3781, 0.5229, 0.6681], ["La", 0.8598, 0.9369, 0.6251], ["Al", 0.7278, 0.8454, 0.3449], ["O", 0.378, 0.04, 0.1878], ["O", 0.0698, 0.7027, 0.3598], ["Al", 0.961, 0.9819, 0.3281], ["O", 0.1777, 0.0871, 0.8592], ["O", 0.251, 0.8886, 0.4884], ["O", 0.7549, 0.1116, 0.5946], ["O", 0.4531, 0.9313, 0.36], ["O", 0.016, 0.1453, 0.3342], ["Al", 0.1196, 0.8761, 0.1366], ["La", 0.0758, 0.249, 0.5035], ["O", 0.6186, 0.6213, 0.166], ["O", 0.2777, 0.8068, 0.7531], ["O", 0.6347, 0.3352, 0.9275], ["Al", 0.6677, 0.839, 0.839], ["O", 0.4695, 0.4728, 0.0589], ["O", 0.9476, 0.0525, 0.8925], ["Al", 0.7253, 0.2877, 0.067], ["La", 0.3584, 0.1698, 0.8056], ["O", 0.4119, 0.232, 0.2691], ["O", 0.59, 0.0883, 0.2321], ["O", 0.2697, 0.5563, 0.4379], ["O", 0.0329, 0.7086, 0.795], ["O", 0.0124, 0.7613, 0.1296]]}, "structure_after_r2scan": {"lattice_angstrom": [[11.196, -0.072, -0.119], [-0.072, 11.454, 0.064], [-0.119, 0.064, 11.712]], "sites_fractional": [["O", 0.8538, 0.0538, 0.2397], ["O", 0.0551, 0.93, 0.713], ["O", 0.8738, 0.5877, 0.9079], ["O", 0.7047, 0.8746, 0.1916], ["Al", 0.0826, 0.0755, 0.7428], ["Al", 0.0861, 0.996, 0.947], ["Al", 0.7632, 0.3662, 0.4137], ["Al", 0.3398, 0.5994, 0.3023], ["O", 0.0191, 0.4778, 0.1406], ["La", 0.6786, 0.5596, 0.9451], ["O", 0.2815, 0.1141, 0.4252], ["Al", 0.2727, 0.0305, 0.5516], ["La", 0.0201, 0.5619, 0.4976], ["O", 0.5101, 0.8555, 0.8101], ["Al", 0.4878, 0.3266, 0.9917], ["Al", 0.7242, 0.0285, 0.1575], ["Al", 0.3777, 0.513, 0.821], ["O", 0.3909, 0.3675, 0.8717], ["O", 0.7406, 0.1169, 0.0233], ["Al", 0.4241, 0.0917, 0.3578], ["O", 0.9089, 0.3685, 0.3363], ["Al", 0.6513, 0.311, 0.7815], ["O", 0.6695, 0.7165, 0.3939], ["Al", 0.876, 0.4398, 0.1949], ["O", 0.1959, 0.1291, 0.6416], ["O", 0.2682, 0.8333, 0.14], ["Al", 0.8085, 0.0877, 0.8871], ["La", 0.5647, 0.62, 0.6417], ["O", 0.2526, 0.5665, 0.1733], ["O", 0.7632, 0.2113, 0.3805], ["O", 0.6924, 0.4535, 0.7338], ["O", 0.7211, 0.9554, 0.4397], ["O", 0.5334, 0.1497, 0.4626], ["Al", 0.8824, 0.2086, 0.2797], ["O", 0.8774, 0.3343, 0.5771], ["O", 0.6753, 0.443, 0.3058], ["O", 0.9708, 0.1372, 0.656], ["O", 0.5302, 0.2531, 0.6999], ["O", 0.7442, 0.444, 0.0947], ["Al", 0.364, 0.3579, 0.3432], ["Al", 0.6223, 0.7671, 0.1175], ["Al", 0.527, 0.2764, 0.5497], ["O", 0.3941, 0.349, 0.4954], ["La", 0.0538, 0.6394, 0.9861], ["O", 0.8592, 0.2777, 0.1469], ["O", 0.6713, 0.7658, 0.9758], ["O", 0.0738, 0.7481, 0.571], ["O", 0.3829, 0.7436, 0.3206], ["Al", 0.485, 0.1609, 0.154], ["O", 0.5062, 0.6032, 0.8266], ["Al", 0.8817, 0.6526, 0.7721], ["Al", 0.3184, 0.4881, 0.0542], ["La", 0.1967, 0.1545, 0.2053], ["O", 0.1059, 0.9201, 0.2891], ["O", 0.4842, 0.8319, 0.1086], ["O", 0.3882, 0.0076, 0.6537], ["O", 0.1332, 0.8493, 0.9637], ["O", 0.0929, 0.0244, 0.0921], ["Al", 0.1208, 0.7939, 0.7094], ["Al", 0.3915, 0.8245, 0.4476], ["O", 0.7789, 0.2177, 0.7936], ["Al", 0.1046, 0.8365, 0.4406], ["O", 0.8873, 0.8353, 0.3298], ["Al", 0.8383, 0.2089, 0.6546], ["O", 0.0061, 0.9623, 0.4754], ["O", 0.2362, 0.3607, 0.0882], ["O", 0.8623, 0.5949, 0.2609], ["O", 0.7907, 0.5232, 0.4706], ["Al", 0.5764, 0.4641, 0.186], ["O", 0.4404, 0.4782, 0.2794], ["O", 0.2034, 0.3553, 0.3161], ["O", 0.4328, 0.1796, 0.0072], ["Al", 0.7871, 0.4553, 0.611], ["Al", 0.7241, 0.5897, 0.336], ["O", 0.8931, 0.5598, 0.6596], ["O", 0.6542, 0.3636, 0.5312], ["Al", 0.6828, 0.1003, 0.4522], ["O", 0.4581, 0.7803, 0.5779], ["O", 0.5762, 0.2986, 0.1315], ["O", 0.1512, 0.414, 0.57], ["O", 0.7481, 0.965, 0.8193], ["Al", 0.4067, 0.8623, 0.6956], ["Al", 0.9581, 0.7187, 0.2638], ["La", 0.3447, 0.7927, 0.9573], ["Al", 0.3945, 0.881, 0.2219], ["Al", 0.1568, 0.4368, 0.1935], ["Al", 0.2973, 0.4623, 0.5501], ["O", 0.7414, 0.7337, 0.7482], ["O", 0.2817, 0.5752, 0.9306], ["O", 0.3691, 0.516, 0.6711], ["La", 0.8613, 0.9352, 0.6148], ["Al", 0.7312, 0.8456, 0.3419], ["O", 0.3716, 0.042, 0.2008], ["O", 0.0777, 0.6998, 0.3608], ["Al", 0.9684, 0.9861, 0.3266], ["O", 0.1895, 0.0753, 0.8618], ["O", 0.2521, 0.8844, 0.494], ["O", 0.7447, 0.1081, 0.5913], ["O", 0.4529, 0.9387, 0.3675], ["O", 0.0244, 0.1505, 0.3265], ["Al", 0.1209, 0.8759, 0.1403], ["La", 0.083, 0.2389, 0.5008], ["O", 0.6237, 0.623, 0.1741], ["O", 0.2743, 0.8004, 0.7518], ["O", 0.6335, 0.3261, 0.9286], ["Al", 0.6653, 0.838, 0.8421], ["O", 0.4751, 0.4729, 0.054], ["O", 0.9641, 0.0662, 0.8792], ["Al", 0.7228, 0.284, 0.0655], ["La", 0.3642, 0.1622, 0.8035], ["O", 0.4106, 0.2322, 0.2748], ["O", 0.6012, 0.0858, 0.2202], ["O", 0.2883, 0.5581, 0.4357], ["O", 0.0267, 0.7078, 0.7945], ["O", 0.0086, 0.7631, 0.1317]]}, "run_times": ["r²SCAN and HSE06 on the channel's crystal in our DFT code (4 atoms): 11 s on 16 vCPUs (Intel Xeon).", "melt and quench of the insulator on the channel with PET-MAD, 10 runs (302 atoms): 1,534 to 2,166 s each on 16 vCPUs (AMD EPYC, Intel Xeon).", "r²SCAN relaxation of the stack in our DFT code, 10 runs (392 atoms): 335 to 728 s each on 16 vCPUs (AMD EPYC, Intel Xeon).", "melt, quench and vibrations of the glass with PET-MAD, on its energy's gradient, 6 runs (115 atoms): 4,424 to 4,764 s each on 4 vCPUs (AMD EPYC).", "r²SCAN relaxation of the glass in our DFT code, 6 runs (115 atoms): 152 to 346 s each on 16 vCPUs (Intel Xeon).", "levels of the glass in our DFT code, once with HSE06 and twice with dielectric-dependent PBE0, 6 runs (115 atoms): 181 to 581 s each on 16 vCPUs (AMD EPYC, Intel Xeon)."]}